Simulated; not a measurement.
{"property": "core-level binding energies and their shifts (XPS)", "surface": "hydroxylated monoclinic ZrO₂(-111), with 2.3 terminal OH, 2.3 bridging OH and 2.3 H₂O per nm²", "species": "What this step leaves on the surface.", "step": "First ligand exchange, on hydroxylated monoclinic ZrO₂(-111), with 2.3 terminal OH, 2.3 bridging OH and 2.3 H₂O per nm²: Hf(NEtMe)₄ binds at O–H and loses NEtMe as HNEtMe", "equation": "O–H* + Hf(NEtMe)₄ → O–Hf(NEtMe)₃* + HNEtMe", "notation": "A star marks what is bound to the surface. NEtMe is ethylmethylamido.", "molecules": ["Hf(NEtMe)₄, tetrakis(ethylmethylamido)hafnium (TEMAH)", "HNEtMe, ethylmethylamine"], "structure_from": "r²SCAN+rVV10 in our DFT code relaxed it, after a search with a learned potential. In that functional the step's energy is -2.63 eV, where a negative one is downhill. That doesn't show that the step occurs, and the product may have lower forms.", "series": ["Core levels after a step on several surfaces: Hf(NEtMe)₄ binds at X–H and loses NEtMe as HNEtMe, changing the surface", "Core levels after a step on hydroxylated monoclinic ZrO₂(-111), with 2.3 terminal OH, 2.3 bridging OH and 2.3 H₂O per nm²: HfL₄ binds at O–H and loses L as HL, changing the ligand L"], "slab": "The slab was cut from the bulk crystal, with 3 trilayers, of which the lowest is held. Water was partly split on it, at places that were sought with the learned potential PET-MAD and ranked in r²SCAN+rVV10. Its back has the same ending, which is held too. Here its cell has 84 O, 36 Zr, 47 H, Hf, 9 C and 3 N in all, on 1.33 nm², which makes 0.75 of the added species per nm².", "definition": "A binding energy is the energy that takes one electron out of that atom's core shell, with the other electrons relaxed and the nuclei held, as in the main line of an X-ray photoelectron spectrum (XPS). It counts from the clean face's vacuum level, with the substrate's own lines held where they are on the clean face, as spectra are aligned in practice. A measured spectrum counts from the sample's Fermi level, and so lies several eV lower, so it's the distances between the lines here, the substrate's included, that compare with one. A shift is this line less the other, so that a positive one is a higher binding energy. Its initial-state part is the change in the depth of the shell's Kohn–Sham level without a hole, and its final-state part is the rest, which is negative where the hole is better screened. Satellites, multiplets and vibrations are left out.", "method": "Plane-wave PAW DFT in VASP 6.6.1, in r²SCAN, HSE06 and PBEsol, all on that one structure, with a cutoff of 450 eV, real-space projectors, Gaussian smearing of 0.05 eV, the Γ point, and the Coulomb kernel cut off across the vacuum. The PAW files are O, Zr_sv, H, Hf_sv_GW, C and N_GW. Each energy is the difference of two self-consistent total energies, with and without the hole (ΔSCF). The hole is spherical and has no spin, and the rest of the core is frozen. The runs have no spin. The electron leaves the slab. Our own classical correction turns the thin slab, with a hole in every cell, into a thick solid with one hole. It treats the hole as a charge in a layered dielectric (after Komsa and Pasquarello, Phys. Rev. Lett. 110, 095505, 2013), whose permittivity is the slab's own answer to a field in r²SCAN. With a hole the bands' fillings are held, with few or no empty bands, so VASP's warnings of too few bands and of their order are expected. The energy is minimised until a step gains under 3 meV, or for at most 16 steps (twice, if those still gain over 30), in PBEsol from the ground state's orbitals, and then in each other functional from the last one's. That aims at the state which grows out of the ground state, though where the hole pulls an empty level down, electrons can drift into it. Charges are Bader's, from critic2, and count the hole's own. They're only a rough guide to a shift, since a hole makes its atom's basin swell, and the border between two atoms of one element moves easily. So a species' gain of Bader electrons overstates what the hole draws from the slab, most of all where its atom is bonded to the surface. A bond here is a distance within about 0.4 Å of the sum of two covalent radii.", "scale": "The calculation gives only differences, so each functional is made to match one measured line of each element, which no shift depends on: Hf 4f7/2 at 14.2 eV from the Fermi level in hafnium (as given by the X-Ray Data Booklet), with HSE06 made to match r²SCAN on HfCl4 gas instead; N 1s at 405.52 eV in NH3 gas (as given by Jana and Herbert, 2023); C 1s at 290.84 eV in CH4 gas (as given by Wang and Chong, 2025); O 1s at 539.9 eV in H2O gas (as given by Ozaki et al., 2016); Zr 3d5/2 at 178.8 eV from the Fermi level in zirconium (as given by the X-Ray Data Booklet), with HSE06 made to match r²SCAN on ZrCl4 gas instead. ", "known_errors": "Our lab check was on OH, water and small molecules on oxides, half of them on TiO₂. r²SCAN missed 14 measured shifts between two lines of one element in one sample by 0.30 eV on average, or 11% of their mean size (HSE06 by 0.31 eV and PBEsol by 0.29 eV), and by 1.1 at most, and had the right sign in 14 of the 14 of 0.2 eV or more. It missed 4 distances between lines of unlike elements by 0.34 eV on average, or 0.16% (HSE06 by 0.26 eV and PBEsol by 0.53 eV), and by 0.5 at most. That met our own marks. It had no case like this one, with such a species on this sort of substrate, so these values' errors may be larger. A transition metal's own line in a compound is less sure: r²SCAN missed 6 measured shifts of Ti, Cr, Fe and Co between gases by 0.45 eV on average, or 18% (HSE06 by 0.30 eV). The scale of Hf and Zr is set in a metallic crystal, and carries over to other materials less well. On such scales r²SCAN's binding energies of gases were off from measurements by -0.1 to +0.1 eV for Sn, -1.2 to -0.3 eV for Ti, -1.1 to -0.3 eV for Cr, +0.3 to +0.4 eV for Fe and +0.2 to +0.9 eV for Co (at most 0.3%), and no other element was tested. A distance between such a line and another element's has that error too, and shifts between like compounds should be surer. On the molecules by which we chose the PAW files, r²SCAN's shifts differed on average from those of all-electron PySCF, whose whole core relaxes, by 0.04 eV for Hf (2%; 3 molecules; 0.25 eV in the final-state part alone), 0.04 eV for N (1%; 8 molecules; 0.02 eV in the final-state part alone), 0.05 eV for C (1%; 10 molecules; 0.03 eV in the final-state part alone), 0.03 eV for O (2%; 8 molecules; 0.05 eV in the final-state part alone) and 0.05 eV for Zr (2%; 4 molecules; 0.05 eV in the final-state part alone). In tests on a few insulators and semiconductors, a line moved by 0.03 eV on average and 0.16 at most with the holes twice as far apart, at the same coverage (21 holes, in PBEsol); by 0.03 eV on average and 0.10 at most with a thicker slab (9 holes, in PBEsol); by 0.01 eV on average and 0.08 at most with a finer k-mesh (15 holes, in PBEsol); by 0.03 eV on average and 0.13 at most with a cutoff of 600 eV and exact projectors (9 holes, in r²SCAN). Between our thin slabs of one compound, the distance of the substrate's own lines from each other varies by up to about 0.4 eV (0.7 in SrTiO₃). No shift of a surface species from a free molecule was checked against measurements, and such a one also has the error of the face's vacuum level. The lines are for this coverage, and include the field of the species in the other cells. In three PBEsol tests outside metals, a quarter of the coverage moved a line by 0.14 to 0.37 eV, or 14 to 27% of the species' change to the vacuum level. A line also depends on its structure: bonds 0.02 Å shorter moved one molecule's Hf 4f by 0.22 eV.", "doubts_on_the_structure": ["Each line's atom is described by its bonds in the structure that was used."], "substrate": {"about": "Its own lines are of a hole on one atom near the clean slab's middle, which is only 5 Å under its outermost atoms, moved by their initial-state shifts to the mean of that element's atoms there.", "binding_energy_eV": {"Zr 3d5/2": {"r²SCAN": 186.2, "HSE06": 186.24, "PBEsol": 185.86}, "O 1s": {"r²SCAN": 534.5, "HSE06": 534.5, "PBEsol": 534.66}}, "standard_deviation_of_those_atoms'_levels_in_r²SCAN_eV": {"Zr": 0.04, "O": 0.23}, "electronic_permittivity_in_the_slab's_middle_in_r²SCAN": 4.8, "change_of_the_vacuum_level_from_the_clean_face's_in_r²SCAN_eV": -0.17}, "lines": [{"line": "Hf 4f7/2", "atom": "Hf1", "which_is": "Hf in C9H24HfN3, bonded to 3 N, and to 3 O of the surface", "atoms_like_it_with_itself": 1, "bond_lengths_ang": {"N": [2.06, 2.13, 2.27], "surface O": [2.13, 2.14, 2.29]}, "height_over_the_clean_face's_outermost_heavy_atom_ang": 0.6, "binding_energy_eV": {"r²SCAN": 20.5, "HSE06": 20.51, "PBEsol": 20.15}, "shifts": [{"from": "free Hf(NEtMe)4's Hf bonded to 4 N", "eV": {"r²SCAN": 0.36, "HSE06": 0.38, "PBEsol": 0.29}, "initial-state_part_in_r²SCAN_eV": 1.21, "final-state_part_in_r²SCAN_eV": -0.85}], "in_r²SCAN": {"bader_charge_without_and_with_the_hole_e": [2.53, 2.56], "species'_gain_of_bader_electrons_with_the_hole": 0.34, "correction_for_the_hole's_images_already_included_eV": 2.83}}, {"line": "N 1s", "atom": "N2", "which_is": "N in C9H24HfN3, bonded to 2 C and Hf, and to Zr of the surface", "atoms_like_it_with_itself": 1, "bond_lengths_ang": {"C": [1.47, 1.49], "Hf": [2.27], "surface Zr": [2.45]}, "height_over_the_clean_face's_outermost_heavy_atom_ang": 0.5, "binding_energy_eV": {"r²SCAN": 402.48, "HSE06": 402.58, "PBEsol": 402.64}, "shifts": [{"from": "free Hf(NEtMe)4's N bonded to 2 C and Hf", "eV": {"r²SCAN": -0.27, "HSE06": -0.24, "PBEsol": -0.3}, "initial-state_part_in_r²SCAN_eV": 0.81, "final-state_part_in_r²SCAN_eV": -1.08}], "in_r²SCAN": {"bader_charge_without_and_with_the_hole_e": [-1.31, -1.21], "species'_gain_of_bader_electrons_with_the_hole": 0.21, "correction_for_the_hole's_images_already_included_eV": 2.77}}, {"line": "C 1s", "atom": "C3", "which_is": "C in C9H24HfN3, bonded to 2 H, N and C", "atoms_like_it_with_itself": 3, "bond_lengths_ang": {"H": [1.09, 1.1], "N": [1.46], "C": [1.53]}, "height_over_the_clean_face's_outermost_heavy_atom_ang": 2.8, "binding_energy_eV": {"r²SCAN": 290.0, "HSE06": 290.04, "PBEsol": 290.03}, "shifts": [{"from": "free Hf(NEtMe)4's C bonded to 2 H, N and C", "eV": {"r²SCAN": -0.82, "HSE06": -0.82, "PBEsol": -0.81}, "initial-state_part_in_r²SCAN_eV": 0.15, "final-state_part_in_r²SCAN_eV": -0.97}], "in_r²SCAN": {"bader_charge_without_and_with_the_hole_e": [0.39, -0.73], "species'_gain_of_bader_electrons_with_the_hole": 0.15, "range_of_the_like_atoms'_initial-state_shifts_from_this_one_eV": [-0.04, 0.16], "correction_for_the_hole's_images_already_included_eV": 3.0}}, {"line": "N 1s", "atom": "N4", "which_is": "N in C9H24HfN3, bonded to 2 C and Hf", "atoms_like_it_with_itself": 2, "bond_lengths_ang": {"C": [1.45, 1.46], "Hf": [2.06]}, "height_over_the_clean_face's_outermost_heavy_atom_ang": 2.4, "binding_energy_eV": {"r²SCAN": 402.0, "HSE06": 402.04, "PBEsol": 402.19}, "shifts": [{"from": "free Hf(NEtMe)4's N bonded to 2 C and Hf", "eV": {"r²SCAN": -0.75, "HSE06": -0.78, "PBEsol": -0.75}, "initial-state_part_in_r²SCAN_eV": 0.09, "final-state_part_in_r²SCAN_eV": -0.84}], "in_r²SCAN": {"bader_charge_without_and_with_the_hole_e": [-1.28, -1.2], "species'_gain_of_bader_electrons_with_the_hole": 0.17, "range_of_the_like_atoms'_initial-state_shifts_from_this_one_eV": [0.0, 0.13], "correction_for_the_hole's_images_already_included_eV": 2.96}}, {"line": "C 1s", "atom": "C5", "which_is": "C in C9H24HfN3, bonded to 3 H and N", "atoms_like_it_with_itself": 3, "bond_lengths_ang": {"H": [1.09, 1.1, 1.1], "N": [1.45]}, "height_over_the_clean_face's_outermost_heavy_atom_ang": 2.8, "binding_energy_eV": {"r²SCAN": 290.07, "HSE06": 290.09, "PBEsol": 290.06}, "shifts": [{"from": "free Hf(NEtMe)4's C bonded to 3 H and N (the mean of 4 such atoms, at 290.79 eV in r²SCAN, which lie from 290.73 to 290.92)", "eV": {"r²SCAN": -0.71, "HSE06": -0.72, "PBEsol": -0.7}, "initial-state_part_in_r²SCAN_eV": 0.05, "final-state_part_in_r²SCAN_eV": -0.76}], "in_r²SCAN": {"bader_charge_without_and_with_the_hole_e": [0.38, -0.77], "species'_gain_of_bader_electrons_with_the_hole": 0.13, "range_of_the_like_atoms'_initial-state_shifts_from_this_one_eV": [-0.17, 0.1], "correction_for_the_hole's_images_already_included_eV": 3.03}}, {"line": "C 1s", "atom": "C6", "which_is": "C in C9H24HfN3, bonded to 3 H and C", "atoms_like_it_with_itself": 3, "bond_lengths_ang": {"H": [1.09, 1.09, 1.09], "C": [1.53]}, "height_over_the_clean_face's_outermost_heavy_atom_ang": 2.9, "binding_energy_eV": {"r²SCAN": 289.5, "HSE06": 289.52, "PBEsol": 289.52}, "shifts": [{"from": "free Hf(NEtMe)4's C bonded to 3 H and C", "eV": {"r²SCAN": -0.6, "HSE06": -0.59, "PBEsol": -0.59}, "initial-state_part_in_r²SCAN_eV": 0.26, "final-state_part_in_r²SCAN_eV": -0.86}], "in_r²SCAN": {"bader_charge_without_and_with_the_hole_e": [0.04, -1.08], "species'_gain_of_bader_electrons_with_the_hole": 0.12, "range_of_the_like_atoms'_initial-state_shifts_from_this_one_eV": [-0.18, 0.07], "correction_for_the_hole's_images_already_included_eV": 3.04}}, {"line": "O 1s", "atom": "O7", "which_is": "surface O bonded to H and Zr, and to Hf of the species", "atoms_like_it_with_itself": 2, "bond_lengths_ang": {"H": [0.96], "Zr": [2.15], "species Hf": [2.14]}, "height_over_the_clean_face's_outermost_heavy_atom_ang": -0.1, "binding_energy_eV": {"r²SCAN": 536.12, "HSE06": 536.11, "PBEsol": 536.14}, "shifts": [{"from": "the substrate's own line", "eV": {"r²SCAN": 1.62, "HSE06": 1.61, "PBEsol": 1.48}, "initial-state_part_in_r²SCAN_eV": 0.43, "final-state_part_in_r²SCAN_eV": 1.19}], "in_r²SCAN": {"bader_charge_without_and_with_the_hole_e": [-1.33, -0.83], "range_of_the_like_atoms'_initial-state_shifts_from_this_one_eV": [0.0, 0.33], "correction_for_the_hole's_images_already_included_eV": 2.69}}, {"line": "Zr 3d5/2", "atom": "Zr8", "which_is": "surface Zr bonded to 6 O, and to N of the species", "atoms_like_it_with_itself": 1, "bond_lengths_ang": {"O": [2.07, 2.14, 2.15, 2.19, 2.19, 2.24], "species N": [2.45]}, "height_over_the_clean_face's_outermost_heavy_atom_ang": -1.9, "binding_energy_eV": {"r²SCAN": 186.2, "HSE06": 186.28, "PBEsol": 185.85}, "shifts": [{"from": "the substrate's own line", "eV": {"r²SCAN": 0.0, "HSE06": 0.03, "PBEsol": -0.02}, "initial-state_part_in_r²SCAN_eV": 0.08, "final-state_part_in_r²SCAN_eV": -0.08}], "in_r²SCAN": {"bader_charge_without_and_with_the_hole_e": [2.65, 2.65], "correction_for_the_hole's_images_already_included_eV": 2.57}}, {"line": "O 1s", "atom": "O9", "which_is": "surface O bonded to 3 Zr, and to Hf of the species", "atoms_like_it_with_itself": 1, "bond_lengths_ang": {"Zr": [2.12, 2.19, 2.39], "species Hf": [2.29]}, "height_over_the_clean_face's_outermost_heavy_atom_ang": -1.7, "binding_energy_eV": {"r²SCAN": 534.5, "HSE06": 534.53, "PBEsol": 534.64}, "shifts": [{"from": "the substrate's own line", "eV": {"r²SCAN": -0.01, "HSE06": 0.03, "PBEsol": -0.01}, "initial-state_part_in_r²SCAN_eV": -0.1, "final-state_part_in_r²SCAN_eV": 0.09}], "in_r²SCAN": {"bader_charge_without_and_with_the_hole_e": [-1.35, -0.83], "correction_for_the_hole's_images_already_included_eV": 2.57}}], "agreement_of_the_functionals": {"shifts_whose_sign_they_agree_on": 7, "shifts_whose_sign_they_disagree_on": 0, "other_shifts_within_0.1_eV_of_zero_in_one_or_more": 2, "their_mean_span": "0.05 eV, or 9% of the shifts' mean size"}, "clean_face's_top_atoms'_binding_energies_in_r²SCAN_eV": ["O bonded to 2 H and Zr, 0.0 Å deep: 537.91", "Zr bonded to 6 O, 2.1 Å deep: 186.43", "O bonded to H and Zr, 0.3 Å deep: 535.85", "O bonded to H and 2 Zr, 1.0 Å deep: 536.10", "Zr bonded to 7 O, 2.7 Å deep: 186.35", "O bonded to 3 Zr, 1.7 Å deep: 534.25", "O bonded to 4 Zr, 3.2 Å deep: 534.93", "O bonded to 3 Zr, 2.3 Å deep: 534.16"], "structure": {"about": "In Å, with z along the outward normal. The atoms with lines are numbered, and the rest of the species and the slab's nearest atoms follow.", "cell_ang": [[11.97, 0.0, 0.0], [-4.981, 11.115, 0.0], [0.0, 0.0, 26.0]], "atoms": ["Hf1 0.00 0.00 0.00", "N2 -1.76 -1.42 -0.11", "C3 0.92 -2.08 2.14", "N4 -0.08 1.03 1.79", "C5 -1.12 1.94 2.22", "C6 1.13 -3.59 2.30", "O7 -1.09 1.72 -0.67", "Zr8 -1.51 -1.80 -2.52", "O9 -0.05 -0.18 -2.28", "N 1.22 -1.54 0.81", "C 2.62 -1.77 0.50", "H 2.19 -3.85 2.27", "H 0.62 -4.16 1.52", "H 0.74 -3.92 3.27", "H -0.10 -1.82 2.40", "H 1.56 -1.58 2.88", "H 3.29 -1.31 1.25", "H 2.87 -1.35 -0.47", "H 2.88 -2.83 0.45", "C 1.81 2.56 2.41", "C 1.14 1.20 2.58", "H 1.19 3.37 2.81", "H 1.99 2.77 1.35", "H 2.76 2.59 2.94", "H 1.85 0.43 2.28", "H 0.92 1.03 3.65", "H -2.06 1.73 1.70", "H -0.88 3.00 2.04", "H -1.30 1.84 3.30", "C -3.45 -0.74 1.69", "C -3.06 -0.75 0.21", "C -1.74 -2.71 0.58", "H -4.26 -0.02 1.83", "H -2.61 -0.43 2.31", "H -3.80 -1.71 2.04", "H -3.02 0.27 -0.16", "H -3.88 -1.24 -0.35", "H -2.53 -3.38 0.23", "H -1.86 -2.61 1.66", "H -0.79 -3.20 0.41", "H -0.88 2.58 -0.29", "H 7.87 -3.78 -0.42", "H 0.64 -2.51 -0.75", "H -0.90 -4.87 -0.59", "H 2.64 0.67 -0.37", "O -0.40 -2.52 -4.11", "Zr 1.87 0.40 -2.98", "O 1.80 0.79 -0.82", "O -2.46 -3.70 -2.33", "Zr -1.34 1.76 -2.81", "O -2.53 0.09 -2.37", "O -3.25 -1.77 -3.85", "O 0.25 -2.84 -1.60", "O 5.16 -2.08 -0.65", "O 3.88 0.03 -2.31", "H 5.58 -1.21 -0.58", "O 0.69 2.24 -3.02", "H 5.93 -2.74 -0.65", "H -4.91 1.82 -1.21", "O 7.09 -3.76 -0.99", "O 3.09 -3.66 -2.17", "O -1.79 3.79 -2.36", "O -1.27 -5.76 -0.67", "Zr 4.34 -2.06 -2.84"]}, "run_times": ["the ground state of a slab in VASP, in PBEsol and then r²SCAN and then HSE06, with its answer to a field (180 atoms): 6,051 s on 16 vCPUs (AMD EPYC).", "a core hole of a slab in VASP, in PBEsol and then r²SCAN and then HSE06, 9 runs (180 atoms): 2,702 to 4,860 s each on 16 vCPUs (AMD EPYC)."]}